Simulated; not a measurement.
{"formula": "V2CoIrGe2", "space_group": "Pm", "property": "elastic stiffness", "method": {"name": "r²SCAN, from the stresses under strains of about 1% with the atoms relaxed, at 0 K", "program": "dft", "known_error": "In our tests of r²SCAN on semiconductors and insulators without moments, the bulk modulus was typically 6% from the measured one (167 crystals), and the shear modulus 4%, mostly too high (57)."}, "notes": ["The constants are the independent ones, in Voigt's notation, with x along a and y in the plane of a and b.", "The first three moduli are a polycrystal's, as Hill's means of Reuss's and Voigt's bounds, and they give the sound speeds and the Debye temperature. The hydrostatic bulk modulus is a single crystal's, in the limit of zero pressure. The minimum conductivity is Cahill's estimate of what vibrations alone would carry in the same solid fully disordered, at high temperature, and isn't the crystal's.", "An elastically stable crystal can still have unstable vibrations.", "The values leave out spin–orbit coupling.", "The remaining notes are on the crystal's structure and ground state.", "r²SCAN puts the magnetic metals Cr, Fe and Co too low in energy beside many of their compounds, so one that has been made can seem unstable, most of all where that element is among its competing phases.", "In an intermetallic compound, boride, carbide or silicide of a transition metal, the gap in r²SCAN can be too wide as well as too narrow."], "structure": {"cell": {"a": 6.925, "b": 3.976, "c": 13.237, "beta": 99.64}, "sites": [["V", "1a", 0, 0, 0], ["V", "1a", 0.2393, 0, 0.7494], ["V", "1a", 0.4861, 0, 0.4845], ["V", "1a", 0.7524, 0, 0.2479], ["V", "1b", 0.2333, 0.5, 0.2461], ["V", "1b", 0.4777, 0.5, 0.9928], ["V", "1b", 0.738, 0.5, 0.7444], ["V", "1b", 0.9878, 0.5, 0.4848], ["Co", "1a", 0.0551, 0, 0.1848], ["Co", "1a", 0.2984, 0, 0.9333], ["Co", "1a", 0.8037, 0, 0.4266], ["Co", "1b", 0.2995, 0.5, 0.4252], ["Ir", "1a", 0.5485, 0, 0.6779], ["Ir", "1b", 0.0507, 0.5, 0.6796], ["Ir", "1b", 0.5531, 0.5, 0.1827], ["Ir", "1b", 0.8024, 0.5, 0.9346], ["Ge", "1a", 0.1166, 0, 0.3681], ["Ge", "1a", 0.3531, 0, 0.1172], ["Ge", "1a", 0.6008, 0, 0.8711], ["Ge", "1a", 0.8597, 0, 0.6062], ["Ge", "1b", 0.1239, 0.5, 0.8731], ["Ge", "1b", 0.358, 0.5, 0.6055], ["Ge", "1b", 0.6174, 0.5, 0.3736], ["Ge", "1b", 0.8795, 0.5, 0.1258]], "relaxed_in": "r²SCAN", "starting_structure": "a calculated one from the Open Quantum Materials Database"}, "values": {"bulk_modulus_GPa": 197, "shear_modulus_GPa": 82.9, "young_modulus_GPa": 218, "poisson_ratio": 0.31, "elastically_stable": true, "elastic_constants_GPa": {"C11": 313, "C12": 143, "C13": 136, "C22": 304, "C23": 134, "C33": 327, "C44": 80.1, "C55": 79.3, "C66": 84.3, "C15": -11.7, "C25": 15.7, "C35": 2.7, "C46": 13.0}, "density_g_per_cm3": 9.21, "hydrostatic_bulk_modulus_GPa": 196, "bulk_modulus_bounds_GPa": [196, 197], "shear_modulus_bounds_GPa": [81.8, 84.1], "universal_anisotropy_index": 0.14, "bulk_over_shear_modulus": 2.37, "young_moduli_along_x_y_z_GPa": [221, 214, 246], "linear_compressibilities_along_x_y_z_per_TPa": [1.66, 1.8, 1.64], "longitudinal_sound_speed_km_per_s": 5.77, "transverse_sound_speed_km_per_s": 3.0, "mean_sound_speed_km_per_s": 3.36, "debye_temperature_K": 406, "minimum_lattice_thermal_conductivity_W_per_m_K": 1.1}, "ground_state": {"method": "r²SCAN", "program": "dft", "energy_above_hull_meV_per_atom": 26, "magnetic_order": "none"}, "run_times": {"this_property": ["r²SCAN relaxation in a fixed cell for the elastic constants, 9 runs (24 atoms, 162 k-points): from 69 s to 5.5 min (both of those: 4 steps) on 16 vCPUs, summing to 30 min."]}}